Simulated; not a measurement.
{"material": "amorphous Hf₇₁Si₂₉ oxynitride with 43% N", "family": "amorphous high-κ oxides", "design": {"base": "Hf", "second": "Si", "second_percent": 29, "third": null, "third_percent": 0, "fourth": null, "fourth_percent": 0, "nitrogen": 43}, "nominal_atomic_percent": {"Hf": 26.83, "N": 26.75, "O": 35.46, "Si": 10.96}, "method": "One cell of this glass, which learned potentials quenched from the melt and DFT then relaxed. One cell's values scatter about the glass's. Springs kept the hot anions from pairing. So fast a quench leaves more disorder than a real glass has, and the composition may really crystallise or unmix. VASP then calculated the cells in r²SCAN+rVV10 at one k-point, without spin. A cell counts as relaxed if no force is over 0.15 eV/Å. A learned potential proposes how the ions follow a strain or a field, and directions in which it slides are pinned. That can leave one cell's modulus a fifth too high. The moduli are Voigt's averages, an upper bound. Neighbours are counted within 1.32 times the cation's usual distance to its three nearest anions, and their means are over the cations. The mean bond length averages each kind of bond's median. The formation energy is from the elements' crystals and molecules, whose runs had their own cutoff and k-meshes, with no correction. The electrons' responses are plain r²SCAN's. The spectrum is of independent electrons on a finer mesh, with the empty bands raised by HSE06's shift. Tauc's line is fitted where α is 30,000 to 200,000 per cm, and no gap is given where it ends well below the cells' lowest transitions. The index is at 633 nm, from ε∞ in a finite field, with that spectrum's dispersion.", "check_against_measurements": {"summary": "Against measurements on dense films and bulk glasses of oxides and oxynitrides, this method's mean error, and its root-mean-square error in a change, were: density 1% low and 5% (45 cases); Young's modulus 18% low and 21% (29 cases); index 1% high and 3% (34 cases); dielectric constant κ 3% low and 37% (76 cases); Tauc gap 13% low and 23% (31 cases, and 1 with no value). Over amorphous materials of all sorts, they were 1% high and 2% for 50 bond lengths, and 1% high and 13% for 53 coordination numbers. No formation energy or thermal conductivity was compared.", "properties": {"density": {"bar": "met", "least_change_taken_as_resolved": "12%"}, "Young's modulus": {"bar": "missed, with an error in a change of 21% (23% among films), against a bar of 11% and 64% for predicting no change", "least_change_taken_as_resolved": "26%"}, "refractive index": {"bar": "missed, with an error in a change of 4.1% among films, against a bar of 3.5% and 19% for predicting no change", "least_change_taken_as_resolved": "7%"}, "dielectric constant κ": {"bar": "missed, with an error in a change of 37% (45% among films), against a bar of 15% and 90% for predicting no change", "least_change_taken_as_resolved": "57%"}, "Tauc gap": {"bar": "missed, with an error in a change of 23%, against a bar of 9% and 39% for predicting no change", "least_change_taken_as_resolved": "26%"}, "mean bond length": {"bar": "missed, with an error in a change of 2.7% among films, against a bar of 2% and 22% for predicting no change", "least_change_taken_as_resolved": "4%"}, "mean coordination number": {"bar": "missed, with an error in a change of 13% (15% among films), against a bar of 10% and 69% for predicting no change", "least_change_taken_as_resolved": "17%"}}}, "atoms_in_the_cell": {"Hf": 28, "N": 28, "O": 36, "Si": 11}, "density_g_per_cm3": 8.137, "youngs_modulus_gpa": 165.144, "mean_coordination": 5.487, "mean_bond_length_angstrom": 2.043, "formation_energy_ev_per_atom": -2.628, "static_dielectric_constant": 17.596, "refractive_index": 2.236, "tauc_gap_ev": 4.006, "bulk_modulus_gpa": 148.243, "shear_modulus_gpa": 62.824, "electronic_dielectric_constant": 4.78, "hse06_gap_between_levels_at_gamma_ev": 4.031, "failures": [], "structure_from_the_learned_potential": {"cubic_cell_side_angstrom": 10.856, "positions_angstrom": {"Hf": [[6.302, 1.149, 3.977], [2.722, 0.645, 1.803], [1.035, 3.452, 6.186], [8.686, 5.476, 10.684], [9.689, 8.47, 9.451], [6.25, 1.031, 7.359], [3.212, 9.575, 7.86], [0.636, 5.0, 8.937], [7.268, 10.301, 1.512], [6.568, 8.014, 4.159], [6.232, 4.368, 5.47], [3.183, 4.788, 0.805], [3.461, 3.23, 3.893], [0.67, 3.136, 0.972], [5.669, 1.901, 10.403], [1.17, 5.934, 3.637], [0.451, 0.529, 7.337], [4.017, 4.435, 7.776], [10.626, 10.753, 0.787], [9.658, 8.572, 3.266], [6.895, 6.909, 7.729], [6.235, 4.404, 2.378], [10.014, 0.846, 3.944], [2.649, 1.846, 9.454], [8.353, 3.713, 8.018], [9.616, 6.095, 6.015], [8.763, 9.165, 6.439], [0.963, 7.173, 0.547]], "N": [[4.484, 2.629, 8.742], [4.922, 10.626, 8.306], [0.585, 6.765, 5.583], [8.953, 7.433, 7.608], [7.802, 8.025, 2.436], [5.508, 3.021, 3.716], [9.24, 10.353, 2.275], [1.133, 5.148, 1.525], [1.842, 3.702, 10.155], [9.911, 2.648, 2.771], [7.173, 1.514, 1.663], [2.951, 6.443, 4.721], [7.207, 5.117, 9.24], [5.958, 6.026, 4.126], [4.375, 5.612, 9.7], [7.443, 1.973, 9.219], [3.983, 5.013, 2.681], [10.252, 4.391, 7.108], [3.997, 8.609, 9.581], [8.433, 4.176, 1.513], [0.319, 9.02, 10.783], [10.393, 6.493, 10.051], [5.147, 0.758, 5.645], [2.116, 5.092, 7.235], [6.537, 5.967, 0.834], [9.675, 1.84, 0.243], [3.237, 7.051, 0.843], [5.37, 3.729, 0.49]], "O": [[4.275, 3.985, 5.762], [8.634, 7.681, 4.817], [9.974, 5.333, 3.865], [8.222, 7.694, 10.761], [3.588, 0.938, 3.622], [7.003, 2.868, 6.684], [1.355, 1.187, 0.263], [0.403, 7.621, 2.552], [1.901, 10.833, 8.707], [9.873, 1.436, 8.383], [3.377, 9.652, 1.639], [6.547, 8.405, 8.991], [3.872, 1.18, 0.185], [10.333, 9.654, 7.769], [0.023, 1.606, 5.642], [9.712, 4.052, 9.657], [8.152, 1.119, 4.528], [4.565, 7.83, 3.123], [2.485, 2.809, 1.993], [8.911, 10.448, 10.176], [7.779, 5.257, 6.566], [10.023, 9.83, 4.907], [6.14, 10.557, 10.614], [6.675, 8.282, 6.154], [7.776, 4.098, 3.99], [7.751, 10.674, 7.108], [6.27, 10.061, 3.251], [1.471, 2.312, 7.814], [2.758, 7.798, 7.108], [5.706, 8.483, 0.955], [1.977, 6.627, 9.581], [0.852, 0.292, 2.593], [5.395, 5.705, 7.072], [1.512, 4.058, 4.319], [2.542, 10.548, 6.086], [2.666, 2.156, 5.501]], "Si": [[3.514, 7.072, 9.96], [3.497, 0.766, 5.322], [8.888, 1.198, 9.66], [2.152, 6.589, 6.229], [9.139, 4.152, 3.141], [8.644, 2.388, 1.479], [5.462, 9.517, 9.477], [7.053, 7.511, 1.036], [5.866, 5.082, 10.374], [4.16, 8.281, 1.583], [4.289, 6.271, 3.769]]}}, "structure_relaxed_by_dft": {"cubic_cell_side_angstrom": 10.859, "positions_angstrom": {"Hf": [[6.312, 1.15, 3.956], [2.723, 0.655, 1.806], [1.029, 3.449, 6.174], [8.694, 5.49, 10.69], [9.679, 8.475, 9.438], [6.254, 1.023, 7.372], [3.2, 9.578, 7.85], [0.642, 4.99, 8.941], [7.288, 10.287, 1.498], [6.571, 8.022, 4.151], [6.233, 4.364, 5.494], [3.195, 4.785, 0.798], [3.468, 3.224, 3.898], [0.671, 3.136, 0.989], [5.658, 1.908, 10.422], [1.188, 5.926, 3.621], [0.424, 0.554, 7.359], [4.003, 4.421, 7.77], [10.629, 10.759, 0.775], [9.679, 8.561, 3.261], [6.891, 6.917, 7.719], [6.245, 4.422, 2.396], [10.04, 0.833, 3.945], [2.636, 1.837, 9.463], [8.365, 3.711, 8.016], [9.606, 6.088, 5.986], [8.768, 9.173, 6.426], [0.965, 7.195, 0.534]], "N": [[4.485, 2.625, 8.754], [4.924, 10.609, 8.289], [0.575, 6.764, 5.573], [8.949, 7.438, 7.591], [7.82, 8.009, 2.434], [5.519, 3.039, 3.719], [9.263, 10.342, 2.281], [1.115, 5.146, 1.519], [1.845, 3.691, 10.171], [9.905, 2.651, 2.787], [7.168, 1.503, 1.666], [2.948, 6.467, 4.737], [7.217, 5.111, 9.249], [5.95, 6.031, 4.138], [4.381, 5.6, 9.7], [7.433, 1.974, 9.228], [3.956, 5.023, 2.696], [10.241, 4.382, 7.105], [4.0, 8.608, 9.573], [8.416, 4.183, 1.525], [0.319, 9.031, 10.765], [10.398, 6.514, 10.021], [5.173, 0.767, 5.639], [2.098, 5.092, 7.233], [6.527, 5.973, 0.83], [9.666, 1.844, 0.259], [3.248, 7.064, 0.845], [5.372, 3.735, 0.505]], "O": [[4.253, 4.001, 5.746], [8.618, 7.689, 4.811], [9.982, 5.352, 3.849], [8.231, 7.703, 10.769], [3.618, 0.954, 3.612], [7.001, 2.867, 6.695], [1.354, 1.179, 0.258], [0.412, 7.612, 2.534], [1.896, 10.849, 8.683], [9.867, 1.467, 8.406], [3.382, 9.669, 1.652], [6.557, 8.401, 9.002], [3.874, 1.18, 0.195], [10.323, 9.674, 7.763], [0.021, 1.604, 5.651], [9.716, 4.066, 9.675], [8.162, 1.117, 4.519], [4.567, 7.836, 3.133], [2.497, 2.818, 1.986], [8.916, 10.457, 10.196], [7.785, 5.256, 6.586], [10.036, 9.82, 4.89], [6.144, 10.565, 10.606], [6.664, 8.284, 6.152], [7.781, 4.127, 4.013], [7.761, 10.677, 7.125], [6.286, 10.054, 3.245], [1.469, 2.341, 7.826], [2.728, 7.785, 7.15], [5.717, 8.501, 0.967], [1.99, 6.576, 9.614], [0.849, 0.33, 2.597], [5.41, 5.668, 7.086], [1.52, 4.053, 4.313], [2.594, 10.502, 6.05], [2.668, 2.133, 5.507]], "Si": [[3.531, 7.068, 9.966], [3.523, 0.753, 5.313], [8.874, 1.211, 9.682], [2.137, 6.593, 6.234], [9.138, 4.157, 3.147], [8.638, 2.393, 1.495], [5.463, 9.519, 9.473], [7.053, 7.507, 1.036], [5.873, 5.077, 10.373], [4.164, 8.294, 1.593], [4.282, 6.278, 3.786]]}}, "run_times": ["melt and quench on the learned potential PET-MAD-S 1.6 (with VASP's single points, to correct its pressure), 6 runs (98 to 103 atoms): 4,987 to 12,301 s each on 4 vCPUs (AMD EPYC).", "r²SCAN+rVV10 relaxation in VASP, 6 runs (98 to 103 atoms): 270 to 1,032 s each on 16 vCPUs (AMD EPYC, Intel Xeon).", "r²SCAN response to a field in VASP, 4 runs (98 to 103 atoms): 742 to 1,768 s each on 16 vCPUs (AMD EPYC, Intel Xeon).", "r²SCAN+rVV10 force constants in VASP, 4 runs (98 to 103 atoms): 630 to 829 s each on 16 vCPUs (AMD EPYC).", "r²SCAN+rVV10 elastic constants in VASP, 6 runs (98 to 103 atoms): 851 to 1,272 s each on 16 vCPUs (AMD EPYC, Intel Xeon).", "HSE06 levels in VASP, 4 runs (98 to 103 atoms): 139 to 228 s each on 16 vCPUs (AMD EPYC, Intel Xeon).", "r²SCAN optical spectrum in VASP, 4 runs (98 to 103 atoms): 401 to 884 s each on 16 vCPUs (AMD EPYC, Intel Xeon)."]}